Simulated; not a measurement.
{"formula": "NaLiNb2O4", "space_group": "P-3m1", "property": "lattice thermal conductivity", "of": {"temperature_K": 600}, "method": {"name": "the phonons' Boltzmann equation with three-phonon, four-phonon and isotope scattering, and wave-like tunnelling between branches, on forces from r²SCAN", "program": "The DFT code, phono3py 4.13 and FourPhonon 1.3, with our own scripts for the force constants", "known_error": "In our test of r²SCAN near 300 K on 44 crystals that are bonded in three dimensions, it lay typically 13% above single crystals' measured values and 50% above polycrystals', and one in ten was off by a factor of 2."}, "notes": ["Na and Li are ordered here on sites with like surroundings, over which a real sample may mix them at random. The conductivity is the ordered model's. Scattering by disorder is left out, so the disordered alloy's may be several times lower, above all where it mixes unlike masses.", "The conductivity is a mean over directions, for the perfect lattice as it is at 0 K, whether or not that survives to this temperature.", "The force constants were fitted to the forces in 108 randomly displaced supercells, with Born charges found by perturbation theory with r²SCAN.", "The strongest bonds set the cubic forces' share, which says little of a loosely held atom.", "The carriers' medians are weighted by the heat that each mode carries, and that of the free path needn't be the product of the other two. These medians follow whichever modes still carry the heat, so more scattering can raise them.", "The carriers' speed along a direction is only its part that way, and the figures that name no direction are of the mean.", "Branches are counted from the lowest at each wavevector.", "The phonons' mesh has 1,445 wavevectors, and a listed mode's share of the heat is that of all its equivalent wavevectors together. The modes nearest Γ also stand for the longer waves that the mesh misses, so their shares, and those of the lowest frequencies, depend on the mesh. The four-phonon rates are sampled at random, so the lifetime and share of a mode that is scattered mostly that way can be far off.", "Tunnelling between branches is in the conductivity, and is left out of the shares of the heat and of the medians.", "An element's sites are numbered in the order in which the structure lists them.", "Wavevectors q are in the reciprocal axes of the conventional cell.", "The remaining notes are on the crystal's structure and ground state.", "The gap in r²SCAN is typically 20 to 30% too narrow, by our tests."], "structure": {"cell": {"a": 2.93, "c": 10.978}, "sites": [["Na", "1a", 0, 0, 0], ["Li", "1b", 0, 0, 0.5], ["Nb", "2d", "1/3", "2/3", 0.2631], ["O", "2d", "1/3", "2/3", 0.6171], ["O", "2d", "1/3", "2/3", 0.8563]], "relaxed_in": "r²SCAN", "starting_structure": "a calculated one from the Open Quantum Materials Database"}, "values": {"conductivity_W_per_m_K": 8.6, "conductivity_by_axis_W_per_m_K": {"a": 12, "b": 12, "c": 2.4}, "isotopically_pure_conductivity_W_per_m_K": 8.6, "conductivity_in_100_nm_grains_W_per_m_K": 7.3, "conductivity_by_axis_within_one_100_nm_grain_W_per_m_K": {"a": 10, "b": 10, "c": 1.9}, "frequency_below_which_heat_is_carried_in_100_nm_grains_cm-1": {"50%": 176, "90%": 311}, "percent_of_heat_by_the_lowest_three_branches_in_100_nm_grains": 43, "lattice_thermal_diffusivity_mm2_per_s": 2.3, "isochoric_heat_capacity_MJ_per_m3_K": 3.77, "heat_carriers": {"median_free_path_nm": 9.6, "median_speed_km_per_s": 4.2, "median_lifetime_ps": 2.2, "percent_of_heat_capacity_that_carries_half_the_heat": 3.4}, "heat_carriers_along_the_best_direction": {"median_speed_km_per_s": 3.4, "median_lifetime_ps": 2.0, "percent_of_heat_capacity_that_carries_half_the_heat": 2.4}, "heat_carriers_along_the_worst_direction": {"median_speed_km_per_s": 3.3, "median_lifetime_ps": 6.2, "percent_of_heat_capacity_that_carries_half_the_heat": 0.18}, "frequency_below_which_heat_is_carried_cm-1": {"50%": 169, "90%": 297}, "percent_of_heat_by_frequency_cm-1": {"0 to 50": 7, "50 to 100": 17, "100 to 150": 20, "150 to 200": 22, "200 to 250": 16, "250 to 300": 9, "300 to 350": 4, "350 to 400": 0, "400 to 450": 1, "450 to 500": 1, "over 500": 4}, "percent_of_heat_by_branch": {"1": 10, "2": 20, "3": 16, "4": 14, "5": 13, "6": 7, "7 to 24": 20}, "modes_that_carry_the_most_heat": [{"branch": 3, "at": "q = (1/17, 0, 0)", "equivalent_wavevectors": 6, "frequency_cm-1": 66, "speed_km_per_s": 8.5, "lifetime_ps": 13, "percent_of_heat": 4.7}, {"branch": 2, "at": "q = (1/17, 0, 0)", "equivalent_wavevectors": 6, "frequency_cm-1": 40, "speed_km_per_s": 5.2, "lifetime_ps": 15, "percent_of_heat": 2.0}, {"branch": 3, "at": "q = (1/17, 0, 1/5)", "equivalent_wavevectors": 6, "frequency_cm-1": 75, "speed_km_per_s": 8.0, "lifetime_ps": 6.2, "percent_of_heat": 1.6}, {"branch": 5, "at": "q = (2/17, 1/17, 0)", "equivalent_wavevectors": 12, "frequency_cm-1": 169, "speed_km_per_s": 7.4, "lifetime_ps": 3.4, "percent_of_heat": 1.1}, {"branch": 3, "at": "q = (0, 1/17, 1/5)", "equivalent_wavevectors": 6, "frequency_cm-1": 68, "speed_km_per_s": 7.6, "lifetime_ps": 4.5, "percent_of_heat": 1.1}, {"branch": 3, "at": "q = (0, 0, 1/5)", "equivalent_wavevectors": 2, "frequency_cm-1": 41, "speed_km_per_s": 6.6, "lifetime_ps": 17, "percent_of_heat": 1.0}, {"branch": 4, "at": "q = (1/17, 1/17, 1/5)", "equivalent_wavevectors": 12, "frequency_cm-1": 115, "speed_km_per_s": 7.0, "lifetime_ps": 3.0, "percent_of_heat": 1.0}, {"branch": 5, "at": "q = (2/17, 1/17, 1/5)", "equivalent_wavevectors": 12, "frequency_cm-1": 172, "speed_km_per_s": 7.3, "lifetime_ps": 3.2, "percent_of_heat": 1.0}], "heat_capacity_weighted_anharmonic_linewidth_percent_of_frequency": 3.9, "that_linewidth_without_four_phonon_scattering_percent": 2.0, "cubic_forces_at_classical_thermal_displacements_percent_of_harmonic": 17, "four_phonon_percent_of_heat_carrying_phonons_scattering": 18, "tunnelling_percent_of_conductivity": 4}, "ground_state": {"method": "r²SCAN", "program": "dft", "energy_above_hull_meV_per_atom": 3, "magnetic_order": "none"}, "notes_on_the_results": {"notes": ["The conductivity would be 30% higher without four-phonon scattering, and 2% lower in the relaxation-time approximation.", "Our own correction for the longest sound waves, which phono3py's mesh samples poorly, gives 6% of the conductivity.", "The grains' walls are taken to scatter every phonon. The conductivity in grains includes 0.33 W/(m K) of tunnelling, which was calculated again with the walls' scattering added to the modes' widths. The values by axis within one grain include tunnelling.", "Tunnelling isn't calculated again for the mean values without four-phonon scattering and with one isotope of each element, but is held at 0.33 W/(m K).", "By the fitted force constants, the lowest optical mode at Γ is 75 cm⁻¹, moving the atoms mostly perpendicular to c, with 78% of its kinetic energy on Nb and 22% on O (12% on O1 and 10% on O2); and the lowest mode of the waves that double the cell, at A, is 46 cm⁻¹, moving the atoms mostly perpendicular to c, with 68% of its kinetic energy on Nb and 22% on O (12% on O2). A mode can be low because its atoms are heavy, so these shares needn't show which atom is held most loosely.", "A separate calculation of its harmonic spectrum, by frozen waves, found no imaginary mode at its own wavevectors."]}, "run_times": {"this_property": ["Drawing of randomly displaced supercells: 1 s on 4 vCPUs (Intel Xeon).", "r²SCAN single point, 56 runs: from 7 s to 21 s (both of those: 40 atoms, 24 k-points) on 16 vCPUs (Intel Xeon), summing to 11 min.", "r²SCAN single point, 56 runs: from 7 s (24 atoms, 32 k-points) to 32 s (32 atoms, 24 k-points) on 4 vCPUs, summing to 20 min.", "r²SCAN DFPT permittivity and Born charges with their ground state (8 atoms, 225 k-points, further k-points of its own for the field's response): 9 s on 16 vCPUs (Intel Xeon).", "phono3py and FourPhonon, phonon Boltzmann transport with three-phonon scattering and randomly sampled four-phonon processes, after a fit of force constants to given forces (8 atoms, 1,445 three-phonon q-points): 5.3 min on 16 vCPUs (Intel Xeon).", "Together these used 5.7 vCPU-hours."]}}